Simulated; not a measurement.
{"formula": "In5Se", "space_group": "C2/m", "property": "Bader charges", "method": {"name": "r²SCAN, with Bader's analysis of the density", "program": "our DFT code", "known_error": "In our tests on over 100 crystals, our DFT code's and VASP's mean charges of an element differed by 0.01 e in the median, and by about 0.3 e at most, in perchlorates, where our DFT code's match a calculation with all the electrons."}, "notes": ["Sites are numbered by element in the order of the structure's list, and are given only where an element's atoms differ by 0.05 e or more.", "A Bader charge is not an oxidation state: in a salt it's usually smaller, and in an alloy it also counts how the atoms share the space.", "Our own script averages the atoms' charges, and gives any maximum of the density on a bond between two like atoms of a non-metal or metalloid to those atoms.", "Electrons between the atoms, as in an electride, count as an atom's unless the density has a maximum there."], "values": {"mean_charges_e": {"In": 0.19, "Se": -0.95}, "charges_of_unlike_sites_e": {"In1": -0.11, "In2": 0.36, "In3": 0.17}, "mean_basin_volumes_Å3": {"In": 27.4, "Se": 29.0}}, "structure": {"cell": {"a": 12.492, "b": 3.883, "c": 7.999, "beta": 121.28}, "sites": [["In", "2a", 0, 0, 0], ["In", "4i", 0.1531, 0, 0.8052], ["In", "4i", 0.342, 0, 0.6672], ["Se", "2d", 0, 0.5, 0.5]], "relaxed_in": "r²SCAN", "starting_structure": "a calculated one from the Alexandria database"}, "ground_state": {"method": "r²SCAN", "program": "our DFT code", "energy_above_hull_meV_per_atom": 74, "magnetic_order": "none"}, "notes_on_the_results": {"notes": ["The remaining notes are on the crystal's structure and ground state.", "The crystal's relaxation began in space group Cm with 6 atoms in the primitive cell, and ended within 0.03 Å of the higher symmetry of space group C2/m."]}, "run_times": {"this_property": ["Our DFT code, r²SCAN single point with Bader charges (6 atoms, 640 k-points): 21 s on 16 vCPUs (AMD EPYC)."]}}